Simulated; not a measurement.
{"formula": "Cu6ZrWS8", "space_group": "F-43m", "property": "electronic permittivity and Born charges", "method": {"name": "HSE06 perturbation theory, with the ions held, on the structure from r²SCAN", "program": "dft", "known_error": "In our tests of HSE06 on 19 crystals without moments, the electronic permittivity was typically 2% from the measured one, and at worst 35% too low."}, "notes": ["The indices and the reflectance, at normal incidence, hold well below the gap and above the vibrations, and the polarisability is by Clausius and Mossotti's relation.", "Tensors have x along a and y in the plane of a and b, and a Born tensor is that of the atom at its site's listed position, with a row for each direction of the field. An element's sites are numbered in the structure's order.", "The structure's stability wasn't tested in HSE06.", "The values leave out spin–orbit coupling.", "The remaining notes are on the crystal's structure and ground state.", "r²SCAN puts Cu's and Ag's filled d levels too high, so such a compound's gap is typically 0.6 to 1.1 eV too narrow, and can close."], "caution": "Some of these results are doubtful; see the notes after them.", "structure": {"cell": {"a": 10.996}, "sites": [["Cu", "24f", 0.2539, 0, 0], ["Zr", "4a", 0, 0, 0], ["W", "4b", 0.5, 0.5, 0.5], ["S", "16e", 0.1258, 0.1258, 0.1258], ["S", "16e", 0.6185, 0.6185, 0.6185]], "relaxed_in": "r²SCAN", "starting_structure": "a calculated one, made by putting other elements into a structure from the Materials Project or the Crystallography Open Database and relaxing it with the learned potential PET-OMat"}, "values": {"electronic_permittivity": 5.52, "refractive_index": 2.35, "principal_refractive_indices": [2.349, 2.349, 2.349], "birefringence": 0.0, "reflectance_below_the_gap": 0.162, "electronic_polarisability_Å3_per_formula_unit": 47.7, "electronic_permittivity_tensor": [[5.52, 0, 0], [0, 5.52, 0], [0, 0, 5.52]], "born_charges_e": [{"site": "Cu", "mean": 0.37, "tensor": [[0.18, 0, 0], [0, 0.46, 0.28], [0, 0.28, 0.46]]}, {"site": "Zr", "mean": 2.48}, {"site": "W", "mean": 1.71}, {"site": "S1", "mean": -1.18, "tensor": [[-1.18, -0.3, -0.3], [-0.3, -1.18, -0.3], [-0.3, -0.3, -1.18]]}, {"site": "S2", "mean": -0.42, "tensor": [[-0.42, -0.51, -0.51], [-0.51, -0.42, -0.51], [-0.51, -0.51, -0.42]]}]}, "ground_state": {"method": "r²SCAN", "program": "dft", "energy_above_hull_meV_per_atom": 32, "magnetic_order": "none"}, "notes_on_the_results": {"notes": ["Those differ slightly, which adds to the error of any difference between the runs, and can by itself fail a check.", "The field's k-mesh was a little too coarse. So HSE06's response is corrected by two thirds of the change that r²SCAN shows from that mesh to a converged one, since HSE06's electronic permittivity changed by about that share in our tests. Uncorrected, the mean electronic permittivity is 5.39.", "Where the gap without exact exchange is narrow or closed, as it is here, HSE06's electronic permittivity can be far off."]}, "run_times": {"this_property": ["HSE06 single point (16 atoms, 16 k-points): 17 s on 16 vCPUs (AMD EPYC).", "HSE06 DFPT permittivity and Born charges with their ground state (16 atoms, 16 k-points): 4.1 min on 16 vCPUs (AMD EPYC).", "r²SCAN DFPT permittivity and Born charges with their ground state (16 atoms, 16 k-points): 1.8 min on 4 vCPUs (AMD EPYC).", "r²SCAN DFPT permittivity and Born charges with their ground state (16 atoms, 4×4×4 k-mesh, further k-points of its own for the field's response): 13 s on 16 vCPUs (AMD EPYC).", "Together these used 81 vCPU-minutes."]}}